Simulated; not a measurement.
{"formula": "WRh5", "space_group": "Amm2", "property": "optical response and colour of a metal", "method": {"name": "r²SCAN", "program": "dft", "known_error": "In our tests on 21 metals, its reflectance near 633 nm missed the measured one by 4 percentage points in the median, but by 19 to 28 in copper, TiN and AuAl₂, and in an earlier test by 38 in VN."}, "notes": ["The spectrum is that of independent particles, without local fields or spin–orbit coupling. The free electrons' damping isn't calculated, but taken as 0.1 eV. The transitions between bands are smeared by 0.1 eV, and their lifetimes, which would smooth peaks and dips, are left out.", "A reflectance is a flat surface's at normal incidence, and the colour is that of its mirror reflection in daylight. They and ε are means over polarisations. The film is free-standing and has that mean ε, and the sunlight is AM1.5G. The sphere is far smaller than the wavelength, and a value for a range is a mean over photon energy.", "The lowest plasmon is taken as the first energy at which ε₁ rises through zero with an ε₂ under 2, or under 5 if that zero is sharp. The strongest peak of energy loss can lie far higher. Over 8 eV ε₁ often grazes zero, so the plasmon can be many eV wide, and another zero could have counted. Its energy hasn't been tested against measurement."], "caution": "The crystal's structure or ground state is in some doubt; see the notes after the results.", "structure": {"cell": {"a": 4.351, "b": 2.733, "c": 14.134}, "sites": [["W", "2a", 0, 0, 0], ["Rh", "2a", 0, 0, 0.3327], ["Rh", "2a", 0, 0, 0.662], ["Rh", "2b", 0.5, 0, 0.1099], ["Rh", "2b", 0.5, 0, 0.4424], ["Rh", "2b", 0.5, 0, 0.7755]], "relaxed_in": "r²SCAN", "starting_structure": "a calculated one from the Alexandria database"}, "values": {"unscreened_plasma_energy_of_free_electrons_eV": 5.46, "least_unscreened_plasma_energy_over_polarisations_eV": 3.44, "polarisation_of_plasmon_and_onset": "along b", "lowest_plasmon_eV": 9.99, "interband_onset_eV": null, "reflectance_percent": {"450 nm": 67, "550 nm": 70, "633 nm": 70, "650 nm": 70}, "permittivity_at_633_nm": {"ε1": -11, "ε2": 43}, "interband_ε2": {"0.5 eV": 146, "0.75 eV": 83, "1 eV": 64, "1.25 eV": 59, "1.5 eV": 51, "2 eV": 42, "3 eV": 26, "5 eV": 8.6}, "plasmonic_quality_−ε1/ε2_at_633_nm": 0.25, "colour_CIELAB": {"L*": 87, "a*": -1, "b*": 2, "C*": 2}, "sunlight_absorbed_by_an_opaque_piece_percent": 28, "daylight_through_a_10_nm_film_percent": 9, "width_of_hyperbolic_range_eV": 0.0, "absorption_of_a_small_sphere_in_water_um2_per_um3": {"400 to 700 nm": 7.7, "700 to 1350 nm": 2.4}, "mean_interband_ε2_from_800_to_2500_nm": 73}, "ground_state": {"method": "r²SCAN", "program": "dft", "energy_above_hull_meV_per_atom": 62, "magnetic_order": "none"}, "notes_on_the_results": {"notes": ["The free electrons' plasma energy is 5.46 eV (5.6 along a, 6.8 along b and 3.4 along c). The plasmon is given for light polarised along b, where the crystal conducts best. With the transitions between bands, the lowest plasmon lies at 9.99 eV, where that polarisation's ε₁ rises through zero and ε₂, with the free electrons' part, is 1.2.", "For light polarised along b, the ε₂ of the transitions between bands is already over 1 at 0.3 eV, the lowest energy that is looked at, so no onset is given. A clear window, in which it stays under 1 just above the plasmon, is looked for only where the plasmon lies under 5 eV.", "At 633 nm, by axis, ε is −20 + 36i along a, −15 + 43i along b and 1.7 + 51i along c. Depending on the polarisation, it reflects 73% along a, 71% along b and 67% along c, a contrast of 6 points.", "The absorption of a small sphere of it in water has no strong, clear peak between 0.5 and 5 eV, but rises to 48 μm² per μm³ by 5 eV. The sphere's plasmon needs ε₁ near −3.5 and a small ε₂.", "From 0.88 eV to 2.00 eV, ε₁ is negative for one polarisation and positive for another. But to count as hyperbolic it has to be larger in size than ε₂ in both, and no such range is 0.05 eV wide. Within that stretch it comes nearest at 1.08 eV, where ε is −38 + 72i along a, −26 + 59i along b and 13 + 62i along c.", "The remaining notes are on the crystal's structure and ground state.", "Another structure of this formula, one from Alexandria in space group Cmmm, lies 62 meV per atom below the crystal."]}, "run_times": {"this_property": ["r²SCAN single point with independent-particle optics (6 atoms, 864 k-points, 432-point k-mesh for the optics, 110 bands, k·p interpolation between the k-points): 3.0 min on 4 vCPUs (Intel Xeon)."]}}